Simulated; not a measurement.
{"film": "amorphous TeO₂", "guest": "Pd", "method": "Plane-wave PAW DFT in our DFT code, at Γ, in fixed periodic cells with one added atom of the guest. Many starts were proposed by a learned potential, and r²SCAN found every structure here, with a cutoff of 330 eV, coarse grids and a held total spin. Energies are single points at those structures, with a free spin and the program's search for lower electronic states, in r²SCAN, r²SCAN+rVV10 and PBEsol at 570 eV, and in HSE06 and DD-PBE0 at 510 eV. (The cutoffs are smooth, and the program's warnings quote their upper ends, 10% higher.) Another method may prefer another site, spin or path than r²SCAN's. DD-PBE0 is PBE0 with 1/ε∞ of exact exchange, here 0.22. A full shell with a wide gap was tested for a magnetic state only in r²SCAN. There is no spin–orbit coupling, and no thermal or zero-point term. A cell's highest filled and lowest empty Kohn–Sham levels are given where they lie at the guest, shifted for its images, which can put them outside the gap.", "cells": "The film is modelled by 6 periodic cells, with no surface, which were chosen from 8 for a low energy and a wide gap. First the learned potential PET-MAD-S 1.6 quenched them from the melt at a median rate of about 50 K/ps, with springs to keep hot anions from pairing. r²SCAN, in an earlier build of our DFT code, then aged each by keeping whichever of over 100 local disturbances lowered it, and r²SCAN+rVV10 relaxed it to zero stress. This record uses 2 of them.", "check_against_measurements": "We found no measured energy of solution or charge level to check these against. Ten ions' bonds in silica, two silicate glasses and As₂Se₃ were a mean of 3.7% from those in X-ray absorption, and mostly too long, which missed our mark of 3%. The measured ions have compensating charges nearby, which these lack, and six are in a glass of another composition.", "known_errors": "Cells scatter by a median 0.14 eV, and in 10 trials another seed's first search moved the stablest energy by a mean of 0.15 eV (each about 6% of a typical one), and at worst by 0.65 eV. In cells four times as large, 9 energies at charge +1 moved by a mean of 0.02 eV (about 1%), 16 at +2 by 0.10 eV (2%), and 10 at higher charges by 0.25 eV (5%), and at worst by 0.53 eV. About a tenth of charged sites have a potential that is centred away from the guest, and can be further off. VASP's r²SCAN, at the same structures, differed from 21 energies of solution by a mean of 0.04 eV (1.5%). A search twice as hard found a site over 0.1 eV lower for 16 of 81 charges, and ended that much higher for 3. Real films have rarer and deeper sites, and other defects, than a few small cells do, and their density may differ.", "film_alone": {"atoms_in_a_cell": {"O": 68, "Te": 34}, "density_g_per_cm3": 5.61, "r²SCAN_permittivity_at_Γ_as_a_median_of_three_cells": {"static": 24.56, "optical": 4.49}, "gap_at_Γ_eV": {"r²SCAN": 3.12, "r²SCAN+rVV10": 3.09, "PBEsol": 2.74, "HSE06": 3.91, "DD-PBE0": 4.42}}, "definitions": "An energy of solution is that of moving one atom from its own crystal (fcc Pd, relaxed in each semilocal method on a dense mesh), or from the vacuum, to the lowest site found in a cell. Any electrons go to or from the middle of that method's gap. A real contact sets another Fermi level, and each eV higher adds the charge × 1 eV, so a negative energy needn't mean that the metal dissolves. A charge is the whole cell's, and needn't be the guest's oxidation state. Its images are corrected by Kumagai and Oba's scheme. Charges from −1 to +2 were tried. A learned potential relaxed over 100 starts in a cell, in its voids and its bonds, and at each charge r²SCAN relaxed the lowest few and some others. In cell 1 r²SCAN also started from low sites found there for Ru and Mo. In cell 2 r²SCAN also started from low sites found there for Ni, Rh and W. The guest replaces no atom, so a slow reaction with the film could end lower. A charge has values only if r²SCAN leaves no loose electron, hole or spin in the film in at least half of the cells, though the film's own bonds may take up or give a pair of electrons. A level under 0 or over the gap lies in a band. Two of the film's atoms count as bonded up to 0.33 Å over their covalent radii's sum, unless both are Si, Ge, B or P and they share two or more N, O or C neighbours. A bond is listed as broken or made only if their distance also changes by over 0.5 Å, and a metal's contacts with metals, Si or Ge aren't listed.", "stablest_charge_at_mid-gap": {"r²SCAN": "0", "r²SCAN+rVV10": "0", "PBEsol": "0", "HSE06": "+1", "DD-PBE0": "0"}, "its_mean_energy_of_solution_eV": {"from_its_crystal": {"r²SCAN": 1.01, "r²SCAN+rVV10": 0.91, "PBEsol": 0.97}, "from_the_free_atom": {"r²SCAN": -3.08, "r²SCAN+rVV10": -3.53, "PBEsol": -3.47, "HSE06": -1.97, "DD-PBE0": -2.02}}, "references'_moments_μB": {"an_atom_of_its_crystal": {"r²SCAN": 0.4, "r²SCAN+rVV10": 0.4, "PBEsol": 0.2}}, "mean_charge_levels_over_the_valence_edge_eV": {"r²SCAN": {"+2/0": 1.37, "0/−1": 2.12}, "r²SCAN+rVV10": {"+2/0": 1.37, "0/−1": 2.11}, "PBEsol": {"+2/0": 1.24, "0/−1": 2.02}, "HSE06": {"+2/+1": 1.92, "+1/0": 1.97, "0/−1": 2.65}, "DD-PBE0": {"+2/0": 2.19, "0/−1": 2.9}}, "methods_agree_on": {"the_stablest_charge": false, "the_sign_from_its_crystal": true, "the_sign_from_the_free_atom": true}, "by_charge": {"−1": {"mean_from_its_crystal_eV": {"r²SCAN": 1.57, "r²SCAN+rVV10": 1.48, "PBEsol": 1.62}, "mean_from_the_free_atom_eV": {"r²SCAN": -2.52, "r²SCAN+rVV10": -2.97, "PBEsol": -2.82, "HSE06": -1.26, "DD-PBE0": -1.33}, "r²SCAN_lowest_sites": {"cell 1": {"from_its_crystal_eV": 1.68, "charge_correction_in_that_eV": 0.01, "film's_bonds_changed": {"broken": {"Te–O": 3}, "made": {"Te–O": 2}}, "neighbours_Å": "O 2.07, O 2.12, Te 2.65, Te 2.85", "guest's_Bader_charge_e": 0.27, "cell's_moment_μB": 1.0, "guest's_Hirshfeld_moment_μB": 0.24, "highest_filled_level": {"over_the_film's_valence_edge_eV": 1.67, "share_on_the_guest": 0.23}, "lowest_empty_level": {"over_the_film's_valence_edge_eV": 2.27, "share_on_the_guest": 0.24}, "atoms_within_3.6_Å_of_the_guest_xyz": "O -0.50 -0.52 -1.94; O 0.51 0.56 1.98; Te 1.44 -2.20 -0.29; Te -0.79 2.63 -0.75; O 0.16 2.07 -2.34; O 2.96 1.08 -0.08; O -2.13 0.46 2.33; Te -1.43 -2.19 -2.19; Te -2.85 -1.31 1.37; O 0.47 -3.28 0.93; Te 2.41 -0.31 2.55; O 0.58 -3.02 -1.77; O -2.41 1.95 -1.75"}, "cell 2": {"from_its_crystal_eV": 1.47, "charge_correction_in_that_eV": 0.06, "film's_bonds_changed": {"broken": {"Te–O": 3}, "made": {"Te–O": 2}}, "neighbours_Å": "O 2.27, O 2.30, O 2.39, Te 2.55, Te 2.57", "guest's_Bader_charge_e": 0.29, "cell's_moment_μB": 1.0, "guest's_Hirshfeld_moment_μB": 0.45, "highest_filled_level": {"over_the_film's_valence_edge_eV": 1.71, "share_on_the_guest": 0.3}, "lowest_empty_level": {"over_the_film's_valence_edge_eV": 2.44, "share_on_the_guest": 0.39}}}}, "0": {"mean_from_its_crystal_eV": {"r²SCAN": 1.01, "r²SCAN+rVV10": 0.91, "PBEsol": 0.97}, "mean_from_the_free_atom_eV": {"r²SCAN": -3.08, "r²SCAN+rVV10": -3.53, "PBEsol": -3.47, "HSE06": -1.95, "DD-PBE0": -2.02}, "r²SCAN_lowest_sites": {"cell 1": {"from_its_crystal_eV": 0.98, "film's_bonds_changed": "none", "neighbours_Å": "O 2.13, O 2.18, O 2.29, Te 2.52, Te 2.96, Te 3.23", "guest's_Bader_charge_e": 0.3, "cell's_moment_μB": 0, "highest_filled_level": {"over_the_film's_valence_edge_eV": 0.97, "share_on_the_guest": 0.4}, "atoms_within_3.6_Å_of_the_guest_xyz": "O -0.92 1.69 -0.92; O 1.04 -1.36 1.35; O 1.59 -0.24 -1.63; Te -2.13 -0.09 1.34; O -1.56 -1.96 1.45; Te 1.66 1.26 2.11; O 1.56 2.68 0.84; Te -0.01 -2.91 -1.40; O -0.96 -0.23 3.18; Te 3.04 -1.07 -0.82; Te -0.03 -1.85 2.83; O -3.33 -0.65 -0.22; O -1.80 -0.10 -2.99; Te 1.76 1.89 -2.40"}, "cell 2": {"from_its_crystal_eV": 1.04, "film's_bonds_changed": {"broken": {"Te–O": 1}, "made": {"Te–O": 1}}, "neighbours_Å": "O 2.15, O 2.17, O 2.43, Te 2.49, O 2.65", "guest's_Bader_charge_e": 0.37, "cell's_moment_μB": 0, "highest_filled_level": {"over_the_film's_valence_edge_eV": 0.44, "share_on_the_guest": 0.5}, "lowest_empty_level": {"over_the_film's_valence_edge_eV": 2.57, "share_on_the_guest": 0.32}, "atoms_within_3.6_Å_of_the_guest_xyz": "O -1.13 1.41 1.17; O 0.85 -1.37 -1.45; O 0.04 -1.79 1.64; Te -0.04 1.61 -1.90; O 1.83 -0.03 1.91; O -1.00 0.35 -2.93; O -1.77 2.40 -1.38; Te -1.13 -1.89 -2.54; Te 3.21 0.70 0.73; O 3.44 -0.89 -0.23"}}}, "+1": {"mean_from_its_crystal_eV": {"r²SCAN": 1.29, "r²SCAN+rVV10": 1.19, "PBEsol": 1.42}, "mean_from_the_free_atom_eV": {"r²SCAN": -2.81, "r²SCAN+rVV10": -3.25, "PBEsol": -3.02, "HSE06": -1.97, "DD-PBE0": -1.98}, "r²SCAN_lowest_sites": {"cell 1": {"charge_correction_in_that_eV": 0.04, "film's_bonds_changed": "none", "neighbours_Å": "O 2.10, O 2.16, O 2.18, Te 2.56, Te 2.96", "guest's_Bader_charge_e": 0.53, "cell's_moment_μB": 1.0, "guest's_Hirshfeld_moment_μB": 0.54, "highest_filled_level": {"over_the_film's_valence_edge_eV": 0.56, "share_on_the_guest": 0.38}, "lowest_empty_level": {"over_the_film's_valence_edge_eV": 1.59, "share_on_the_guest": 0.46}, "atoms_within_3.6_Å_of_the_guest_xyz": "O -0.91 1.61 -0.99; O 1.52 -0.40 -1.48; O 1.03 -1.45 1.25; Te -2.17 -0.52 1.25; Te 1.72 1.10 2.14; O -1.53 -2.29 1.27; O 1.63 2.45 0.81; O -1.03 -0.55 3.08; Te 3.04 -1.26 -0.84; Te 0.03 -3.10 -1.46; Te 0.08 -2.06 2.77; Te 1.76 1.79 -2.45; O -1.79 -0.26 -3.01; O -3.40 -0.87 -0.29"}, "cell 2": {"from_its_crystal_eV": 1.26, "charge_correction_in_that_eV": 0.05, "film's_bonds_changed": "none", "neighbours_Å": "O 2.08, O 2.11, O 2.33, Te 2.55, Te 3.34", "guest's_Bader_charge_e": 0.53, "cell's_moment_μB": 1.0, "guest's_Hirshfeld_moment_μB": 0.6, "highest_filled_level": {"over_the_film's_valence_edge_eV": 0.89, "share_on_the_guest": 0.43}, "lowest_empty_level": {"over_the_film's_valence_edge_eV": 1.98, "share_on_the_guest": 0.48}, "atoms_within_3.6_Å_of_the_guest_xyz": "O -0.72 -1.95 0.03; O 0.80 1.93 0.25; O 2.27 -0.56 -0.05; Te -2.06 1.03 -1.10; O 0.92 0.71 2.39; Te 2.40 1.69 1.29; Te 0.69 -3.14 0.00; O -0.98 1.87 -2.45; Te 0.21 -1.27 -3.08; O 1.13 -2.58 -2.02; O 1.23 -1.88 2.65; O 1.98 -0.17 -2.86; O -1.93 2.76 0.98; O -2.71 -0.26 -2.32"}}}, "+2": {"mean_from_its_crystal_eV": {"r²SCAN": 1.39, "r²SCAN+rVV10": 1.28, "PBEsol": 1.24}, "mean_from_the_free_atom_eV": {"r²SCAN": -2.7, "r²SCAN+rVV10": -3.17, "PBEsol": -3.2, "HSE06": -1.94, "DD-PBE0": -1.98}, "r²SCAN_lowest_sites": {"cell 1": {"charge_correction_in_that_eV": 0.14, "film's_bonds_changed": {"broken": {"Te–O": 4}, "made": {"Te–O": 2}}, "neighbours_Å": "O 2.00, O 2.03, O 2.03, O 2.06, Te 2.91", "guest's_Bader_charge_e": 0.96, "cell's_moment_μB": 0, "highest_filled_level": {"over_the_film's_valence_edge_eV": 0.14, "share_on_the_guest": 0.55}, "lowest_empty_level": {"over_the_film's_valence_edge_eV": 2.23, "share_on_the_guest": 0.44}, "atoms_within_3.6_Å_of_the_guest_xyz": "O -0.91 -0.82 -1.58; O 0.67 -1.87 0.39; O -0.81 1.77 -0.56; O 1.01 0.86 1.57; O -1.37 -0.79 2.24; Te 2.53 -0.57 -1.31; Te -1.37 2.60 1.06; O 0.93 0.62 -3.10; O 2.10 2.50 -0.63; O -2.97 1.19 1.02; Te 0.44 0.40 3.32; Te 0.03 -2.84 1.86; Te -2.11 -2.51 -1.04; O 1.75 -1.83 -2.47"}, "cell 2": {"from_its_crystal_eV": 1.39, "charge_correction_in_that_eV": 0.16, "film's_bonds_changed": {"broken": {"Te–O": 2}}, "neighbours_Å": "O 1.98, O 2.00, O 2.02, O 2.03, Te 2.92", "guest's_Bader_charge_e": 0.94, "cell's_moment_μB": 0, "lowest_empty_level": {"over_the_film's_valence_edge_eV": 1.98, "share_on_the_guest": 0.46}, "atoms_within_3.6_Å_of_the_guest_xyz": "O 1.75 -0.82 0.43; O -1.47 1.22 -0.59; O -0.16 -1.24 -1.59; O 0.42 0.98 1.73; Te -2.32 -0.96 1.49; Te 2.23 -2.15 -0.89; Te 2.38 0.90 1.98; Te -0.62 2.98 -1.63; Te -1.17 -2.88 -1.62; O 2.84 1.96 0.60; O -2.07 -2.83 0.00; O 2.14 0.61 -2.78; O -3.54 -0.23 0.26; O -2.28 0.64 2.66; Te 0.85 -2.67 2.21"}}}}, "run_times": ["the guest's starting places, by geometry alone, 2 runs: 4 to 7 s each on 4 vCPUs (AMD EPYC 9755).", "relaxations with a learned potential, and not DFT, 16 runs (103 atoms): 6 to 18 s each on one shared H100.", "relaxations at each charge, in r²SCAN at the searches' cutoff, in our DFT code, 2 runs (103 atoms): 136 to 140 s each on one H100.", "relaxations at each charge, in r²SCAN at the searches' cutoff, in our DFT code, 8 runs (103 atoms): 627 to 1,477 s each on 4 vCPUs (AMD EPYC 9755).", "single points in r²SCAN, then r²SCAN+rVV10, then PBEsol, with the search for lower states, in our DFT code, 10 runs (102 to 103 atoms): 82 to 456 s each on 8 vCPUs (AMD EPYC, AMD EPYC 9755).", "single points in HSE06, then DD-PBE0, with the search for lower states, in our DFT code, 2 runs (102 atoms): 13 to 18 s each on one H200.", "relaxations of the film with the guest taken out, in r²SCAN at the searches' cutoff, in our DFT code, 3 runs (102 atoms): 328 to 684 s each on 4 vCPUs (AMD EPYC 9755).", "single points in HSE06, then DD-PBE0, with the search for lower states, in our DFT code, 8 runs (103 atoms): 26 to 46 s each on one H100.", "single points in r²SCAN, with the search for lower states, in our DFT code (102 atoms): 64 s on 8 vCPUs (AMD EPYC 9755).", "the free atom in r²SCAN, in our DFT code (1 atoms): 465 s on 8 vCPUs (AMD EPYC).", "the free atom in r²SCAN+rVV10, in our DFT code (1 atoms): 400 s on 8 vCPUs (AMD EPYC).", "the free atom in PBEsol, in our DFT code (1 atoms): 123 s on 8 vCPUs (AMD EPYC).", "the free atom in HSE06, in our DFT code (1 atoms): 120 s on 8 vCPUs (AMD EPYC).", "the free atom in DD-PBE0, in our DFT code (1 atoms): 105 s on 8 vCPUs (AMD EPYC 9755).", "the guest's own crystal, relaxed in r²SCAN, in our DFT code (1 atoms): 10 s on 8 vCPUs (AMD EPYC).", "the guest's own crystal, relaxed in r²SCAN+rVV10, in our DFT code (1 atoms): 13 s on 8 vCPUs (AMD EPYC).", "the guest's own crystal, relaxed in PBEsol, in our DFT code (1 atoms): 11 s on 8 vCPUs (AMD EPYC)."]}